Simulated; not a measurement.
{"formula": "NbO2", "space_group": "C2/m", "property": "optical response and colour of a metal", "method": {"name": "r²SCAN", "program": "dft", "known_error": "In our tests on 21 metals, its reflectance near 633 nm missed the measured one by 4 percentage points in the median, but by 19 to 28 in copper, TiN and AuAl₂, and in an earlier test by 38 in VN."}, "notes": ["The spectrum is that of independent particles, without local fields or spin–orbit coupling. The free electrons' damping isn't calculated, but taken as 0.1 eV. The transitions between bands are smeared by 0.1 eV, and their lifetimes, which would smooth peaks and dips, are left out.", "A reflectance is a flat surface's at normal incidence, and the colour is that of its mirror reflection in daylight. They and ε are means over polarisations. The film is free-standing and has that mean ε, and the sunlight is AM1.5G. The sphere is far smaller than the wavelength, and a value for a range is a mean over photon energy. The dip is the lowest clear local minimum from 390 to 750 nm, and its place is only rough.", "Correlation, which makes the electrons of a narrow d band heavier, is left out, so the real plasma energies are probably lower."], "caution": "Some of these results are doubtful; see the notes after them.", "values": {"unscreened_plasma_energy_of_free_electrons_eV": null, "polarisation_of_plasmon_and_onset": "none, as they are those of the mean ε", "lowest_plasmon_eV": null, "interband_onset_eV": null, "reflectance_percent": {"450 nm": 18, "550 nm": 29, "633 nm": 26, "650 nm": 26}, "permittivity_at_633_nm": {"ε1": 6.7, "ε2": 5.6}, "dip_in_reflectance": {"wavelength_nm": 690, "reflectance_percent": 26}, "interband_ε2": {"0.5 eV": 13, "0.75 eV": 8.6, "1 eV": 5.5, "1.25 eV": 4.9, "1.5 eV": 5.6, "2 eV": 5.7, "3 eV": 3.3, "5 eV": 2.9}, "colour_CIELAB": {"L*": 60, "a*": -9, "b*": 13, "C*": 16}, "sunlight_absorbed_by_an_opaque_piece_percent": 72, "daylight_through_a_10_nm_film_percent": 51, "width_of_hyperbolic_range_eV": 0.06, "absorption_of_a_small_sphere_in_water_um2_per_um3": {"400 to 700 nm": 15, "700 to 1350 nm": 7.2}, "mean_interband_ε2_from_800_to_2500_nm": 7.1}, "structure": {"cell": {"a": 13.191, "b": 3.87, "c": 6.842, "beta": 111.56}, "sites": [["Nb", "4i", 0.0892, 0, 0.1561], ["Nb", "4i", 0.1932, 0, 0.7659], ["O", "4i", 0.0641, 0, 0.8335], ["O", "4i", 0.1387, 0, 0.4868], ["O", "4i", 0.2654, 0, 0.1548], ["O", "4i", 0.3611, 0, 0.8276]], "relaxed_in": "r²SCAN", "starting_structure": "a calculated one from the Alexandria database"}, "ground_state": {"method": "r²SCAN", "program": "dft", "energy_above_hull_meV_per_atom": 47, "magnetic_order": "none"}, "notes_on_the_results": {"notes": ["In this method it is a semimetal, whose few free carriers depend on how the Fermi level is smeared. Their plasma energy comes out about 0.4 eV (0.5 along b, 0.5 at 10° from c and 0.3 at 32° from a), which is too rough to count as a value, and the plasmon gets none either.", "Up to 8 eV, the mean ε₂ of the transitions between bands has local peaks of 13 at 0.6 eV, 7.6 at 2.3 eV, 5.5 at 4.6 eV and 6.5 at 6.0 eV. It is already over 1 at 0.3 eV, the lowest energy that is looked at, so no onset is given.", "At 633 nm, by axis, ε is 3.6 + 4.8i along b, 4.0 + 3.7i at 28° from a and 13 + 8.2i at 49° from c. Depending on the polarisation, the reflectance runs from 19 to 37%, a contrast of 17 points by the unrounded values.", "Between 0.5 and 5 eV, a small sphere of it in water absorbs with its most prominent peak at 2.56 eV, where its cross-section for each volume is 22 μm² per μm³ and ε is 0.13 + 4.9i for the polarisation that absorbs most. By 5 eV that cross-section has risen further, to 28. The sphere's plasmon needs ε₁ near −3.5 and a small ε₂.", "From 1.02 eV to 1.08 eV the crystal is hyperbolic: ε₁ is negative for one polarisation and positive for another, and in both larger in size than ε₂. The loss matters least at 1.04 eV, where ε is −6.5 + 5.8i at 22° from a and 14 + 2.9i at 43° from c. Its lower end is set by the negative ε₁, and just beyond it ε is −8.0 + 8.3i at 22° from a. Its upper end is set by the negative ε₁, and just beyond it ε is −3.6 + 3.7i at 20° from a.", "The remaining notes are on the crystal's structure and ground state.", "The crystal lies 47 meV per atom above another structure of this formula, one from the Materials Project in space group I4_1/a.", "The ground state's bands, in r²SCAN, touch or overlap only slightly, and that functional can close a real gap."]}, "run_times": {"this_property": ["r²SCAN single point with independent-particle optics (12 atoms, 432 k-points, 71 empty bands): 11 min on 16 vCPUs (AMD EPYC)."]}}